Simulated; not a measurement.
{"formula": "KTlPuBr6", "space_group": "P-31c", "property": "magnetic ground state among collinear orders", "method": {"name": "r²SCAN+U (U = 1 eV on Pu)", "program": "dft", "known_error": "Our tests don't give its error for the magnetic order of a compound of Np or Pu, and it can choose the wrong order, or give one to a crystal that really has none."}, "notes": ["The moments are spins alone, and a site's is that within a sphere whose radius is about 0.4 of its atom's shortest bond.", "The values with spin–orbit coupling rest on a further run, with no atom moved and the spins started along c. All the others leave it out. A small change in an actinide's spin doesn't show that the coupling matters little.", "The moments on plutonium are the spins alone, without the orbital moment, which opposes the spin and is usually as large or larger. The real moments on plutonium, and their order, may be quite different, or they may vanish. With five 5f electrons plutonium's real moment is about 1 μB at most, and with six it is zero, so a larger spin here doesn't mean a larger real moment."], "caution": "Some of these results are doubtful; see the notes after them.", "structure": {"cell": {"a": 7.922, "c": 13.26}, "sites": [["K", "2c", "1/3", "2/3", 0.25], ["Tl", "2b", 0, 0, 0], ["Pu", "2d", "2/3", "1/3", 0.25], ["Br", "12i", 0.05, 0.3858, 0.6264]], "relaxed_in": "r²SCAN+U (U = 1 eV on Pu)", "starting_structure": "a calculated one from the Alexandria database"}, "values": {"magnetic_order": "ferromagnetic", "kind_of_order_is_decided_in_this_method": false, "net_moment_μB_per_formula_unit": 4.0, "magnetisation_T": 0.13, "site_moments_μB": {"Pu": 4.04, "Br": -0.04}, "with_spin_orbit": {"sizes_of_spin_moments_μB": {"Pu": 3.83}, "net_spin_moment_μB_per_formula_unit": 3.86}, "without_it_on_the_same_k_points": {"sizes_of_spin_moments_μB": {"Pu": 4.04}, "net_spin_moment_μB_per_formula_unit": 4.0}, "list_of_orders": [{"order": "parallel spins", "energy_meV_per_magnetic_atom": 0}, {"order": "spins opposed in none of the Pu–Pu pairs at 7.92 Å and half at 8.05 Å", "energy_meV_per_magnetic_atom": 0.2}, {"order": "spins opposed in 2/3 of the Pu–Pu pairs at 7.92 Å and 2/3 at 8.05 Å", "energy_meV_per_magnetic_atom": 0.3}, {"order": "spins opposed in 2/3 of the Pu–Pu pairs at 7.92 Å and half at 8.05 Å", "energy_meV_per_magnetic_atom": 0.3}]}, "ground_state": {"method": "r²SCAN+U", "program": "dft", "energy_above_hull_meV_per_atom": 41}, "notes_on_the_results": {"notes": ["By their coarse meshes of k-points, the list's energies can be several meV off.", "The magnetic order is undecided, since the lowest states are too close to rank with confidence. One of them has opposed spins and no net moment, and the values are for another. The spins lie 7.9 Å or more apart and hardly couple, so they would be paramagnetic at all but the lowest temperatures.", "This is the lowest state found from six collinear starts. The list's distances and energies, per Pu, are from rougher runs with fewer k-points, on the structure relaxed from parallel spins. With the full k-points, and relaxed only where that promised a gain, the best other state lies 0.2 meV per Pu higher. In the rougher runs, an opposed order at +0.5 meV per Pu has a gap in r²SCAN+U that is 0.06 eV wider than parallel spins'. The list leaves out further states, from +0.3 up.", "The electrons with a U may settle in several states, and this is the lowest that a search found in this cell. A run that starts from free atoms' orbitals, with high parallel spins, ends instead in another insulating state. That lies 24 meV per atom above the lowest state that a search of the orbitals finds, with both on a starting guess that a learned potential had relaxed and DFT hadn't."]}}